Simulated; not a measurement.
{"series": "dissociative adsorption, as the face changes (reaction: Ga(C₂H₅)₃(g) → Ga(C₂H₅)₂* + C₂H₅*; crystal: Si; cover of the other sites: H)", "what_changes": "the face", "about": "These values are gathered from the members' own records, and the series may have further members that aren't given here. A pair of members is compared in the methods that have both. The methods disagree on it if two put it in opposite orders, each by more than any stated margin, and it's otherwise too close to tell if one is within that margin. Signs are counted likewise. A percentage is null where the mean size is within the margin. Agreement between methods doesn't show that they're right.", "quantities": [{"quantity": "the adsorption energy, in eV", "methods_and_checks": [{"for": ["(001)-2×1 with rebonded SB steps, at two neighbouring rebonded atoms at a step's foot (bare Si and bare Si)"], "about": "Plane-wave PAW DFT on slabs in the DFT code, with no zero-point terms. A learned potential proposed the structures, r²SCAN+rVV10 converged them, and any other method is a single point on those. This sort of step missed our check against measurements. Against 3 measured activation energies of hydrides' and HCl's sticking on Si(001) and Ge(001), with zero-point terms added and the lowest of our mechanisms for each, r²SCAN+rVV10 was off by 0.33 eV on average (98% of their mean size), and too low in each. On the same structures the error was 0.26 eV (77%) in HSE06-D3(BJ), 0.21 eV (62%) in rev-vdW-DF2, 0.19 eV (57%) in RPBE. An apparent activation energy of sticking is only a rough measure of the saddle's energy from the gas. RPBE has no dispersion term, so can put a state that dispersion binds, as it does a large adsorbed molecule, far too high. The methods' agreement is therefore also counted without it."}, {"for": ["(001)-2×1, at the two atoms of one dimer (bare Si and bare Si)", "(110), at two bonded surface atoms (bare Si and bare Si)"], "about": "Plane-wave PAW DFT on slabs in the DFT code, with no zero-point terms. A learned potential proposed the structures, r²SCAN+rVV10 converged them, and any other method is a single point on those. This sort of step missed our check against measurements. Against 3 measured activation energies of hydrides' and HCl's sticking on Si(001) and Ge(001), with zero-point terms added and the lowest of our mechanisms for each, r²SCAN+rVV10 was off by 0.33 eV on average (98% of their mean size), and too low in each. On the same structures the error was 0.26 eV (77%) in HSE06-D3(BJ), 0.21 eV (62%) in rev-vdW-DF2, 0.19 eV (57%) in RPBE. An apparent activation energy of sticking is only a rough measure of the saddle's energy from the gas. RPBE has no dispersion term, so can put a state that dispersion binds, as it does a large adsorbed molecule, far too high. The methods' agreement is therefore also counted without it. A value “on a cluster” is a hybrid's on the slab, corrected to the named method on a cluster that is cut from it, and so isn't independent of that hybrid's."}], "members": [{"member": "(001)-2×1 with rebonded SB steps, at two neighbouring rebonded atoms at a step's foot (bare Si and bare Si)", "r²SCAN+rVV10": -1.04, "HSE06-D3(BJ)": -1.18, "rev-vdW-DF2": -1.2, "RPBE": 0.14}, {"member": "(001)-2×1, at the two atoms of one dimer (bare Si and bare Si)", "r²SCAN+rVV10": -1.18, "HSE06-D3(BJ)": -1.2, "rev-vdW-DF2": -1.09, "RPBE": 0.02, "ωB97M-V on a cluster": -1.04}, {"member": "(110), at two bonded surface atoms (bare Si and bare Si)", "r²SCAN+rVV10": -1.11, "HSE06-D3(BJ)": -1.11, "rev-vdW-DF2": -1.01, "RPBE": 0.13, "ωB97M-V on a cluster": -0.92}], "agreement": {"margin": 0.03, "all methods but RPBE and ωB97M-V on a cluster": {"on_each_member's_sign": {"agree": 3, "disagree": 0}, "on_each_pair's_order": {"agree": 1, "disagree": 2}}, "all methods": {"on_each_member's_sign": {"agree": 0, "disagree": 2, "too_close_to_tell": 1}, "on_each_pair's_order": {"agree": 1, "disagree": 2}}, "HSE06-D3(BJ) against r²SCAN+rVV10": {"on_each_member's_sign": {"agree": 3, "disagree": 0}, "on_each_pair's_order": {"agree": 1, "disagree": 1, "too_close_to_tell": 1}, "mean_difference": -0.0533, "mean_absolute_difference_as_percent_of_the_mean_size": 4.8, "mean_absolute_difference_in_changes_between_members_as_percent_of_their_mean_size": 100.0}, "rev-vdW-DF2 against r²SCAN+rVV10": {"on_each_member's_sign": {"agree": 3, "disagree": 0}, "on_each_pair's_order": {"agree": 1, "disagree": 2}, "mean_difference": 0.01, "mean_absolute_difference_as_percent_of_the_mean_size": 10.5, "mean_absolute_difference_in_changes_between_members_as_percent_of_their_mean_size": 185.7}, "RPBE against r²SCAN+rVV10": {"on_each_member's_sign": {"agree": 0, "disagree": 2, "too_close_to_tell": 1}, "on_each_pair's_order": {"agree": 2, "disagree": 0, "too_close_to_tell": 1}, "mean_difference": 1.21, "mean_absolute_difference_as_percent_of_the_mean_size": 108.7, "mean_absolute_difference_in_changes_between_members_as_percent_of_their_mean_size": 42.9}, "ωB97M-V on a cluster against r²SCAN+rVV10": {"on_each_member's_sign": {"agree": 2, "disagree": 0}, "on_each_pair's_order": {"agree": 1, "disagree": 0}, "mean_difference": 0.165, "mean_absolute_difference_as_percent_of_the_mean_size": 14.4, "mean_absolute_difference_in_changes_between_members_as_percent_of_their_mean_size": 71.4}}}, {"quantity": "the reaction energy, in eV", "methods_and_checks": [{"for": ["(001)-2×1 with rebonded SB steps, at two neighbouring rebonded atoms at a step's foot (bare Si and bare Si)"], "about": "Plane-wave PAW DFT on slabs in the DFT code, with no zero-point terms. A learned potential proposed the structures, r²SCAN+rVV10 converged them, and any other method is a single point on those. This sort of step missed our check against measurements. Against 3 measured activation energies of hydrides' and HCl's sticking on Si(001) and Ge(001), with zero-point terms added and the lowest of our mechanisms for each, r²SCAN+rVV10 was off by 0.33 eV on average (98% of their mean size), and too low in each. On the same structures the error was 0.26 eV (77%) in HSE06-D3(BJ), 0.21 eV (62%) in rev-vdW-DF2, 0.19 eV (57%) in RPBE. An apparent activation energy of sticking is only a rough measure of the saddle's energy from the gas. RPBE has no dispersion term, so can put a state that dispersion binds, as it does a large adsorbed molecule, far too high. The methods' agreement is therefore also counted without it."}, {"for": ["(001)-2×1, at the two atoms of one dimer (bare Si and bare Si)", "(110), at two bonded surface atoms (bare Si and bare Si)"], "about": "Plane-wave PAW DFT on slabs in the DFT code, with no zero-point terms. A learned potential proposed the structures, r²SCAN+rVV10 converged them, and any other method is a single point on those. This sort of step missed our check against measurements. Against 3 measured activation energies of hydrides' and HCl's sticking on Si(001) and Ge(001), with zero-point terms added and the lowest of our mechanisms for each, r²SCAN+rVV10 was off by 0.33 eV on average (98% of their mean size), and too low in each. On the same structures the error was 0.26 eV (77%) in HSE06-D3(BJ), 0.21 eV (62%) in rev-vdW-DF2, 0.19 eV (57%) in RPBE. An apparent activation energy of sticking is only a rough measure of the saddle's energy from the gas. RPBE has no dispersion term, so can put a state that dispersion binds, as it does a large adsorbed molecule, far too high. The methods' agreement is therefore also counted without it. A value “on a cluster” is a hybrid's on the slab, corrected to the named method on a cluster that is cut from it, and so isn't independent of that hybrid's."}], "members": [{"member": "(001)-2×1 with rebonded SB steps, at two neighbouring rebonded atoms at a step's foot (bare Si and bare Si)", "note": "In RPBE another of its products lies lower.", "r²SCAN+rVV10": -3.39, "HSE06-D3(BJ)": -3.6, "rev-vdW-DF2": -3.37, "RPBE": -2.13}, {"member": "(001)-2×1, at the two atoms of one dimer (bare Si and bare Si)", "r²SCAN+rVV10": -3.16, "HSE06-D3(BJ)": -3.33, "rev-vdW-DF2": -2.94, "RPBE": -1.8, "ωB97M-V on a cluster": -3.25}, {"member": "(110), at two bonded surface atoms (bare Si and bare Si)", "r²SCAN+rVV10": -3.16, "HSE06-D3(BJ)": -3.27, "rev-vdW-DF2": -2.9, "RPBE": -1.67, "ωB97M-V on a cluster": -3.21}], "agreement": {"margin": 0.03, "all methods but RPBE and ωB97M-V on a cluster": {"on_each_member's_sign": {"agree": 3, "disagree": 0}, "on_each_pair's_order": {"agree": 2, "disagree": 0, "too_close_to_tell": 1}}, "all methods": {"on_each_member's_sign": {"agree": 3, "disagree": 0}, "on_each_pair's_order": {"agree": 2, "disagree": 0, "too_close_to_tell": 1}}, "HSE06-D3(BJ) against r²SCAN+rVV10": {"on_each_member's_sign": {"agree": 3, "disagree": 0}, "on_each_pair's_order": {"agree": 2, "disagree": 0, "too_close_to_tell": 1}, "mean_difference": -0.163, "mean_absolute_difference_as_percent_of_the_mean_size": 5.0, "mean_absolute_difference_in_changes_between_members_as_percent_of_their_mean_size": 43.5}, "rev-vdW-DF2 against r²SCAN+rVV10": {"on_each_member's_sign": {"agree": 3, "disagree": 0}, "on_each_pair's_order": {"agree": 2, "disagree": 0, "too_close_to_tell": 1}, "mean_difference": 0.167, "mean_absolute_difference_as_percent_of_the_mean_size": 5.1, "mean_absolute_difference_in_changes_between_members_as_percent_of_their_mean_size": 104.3}, "RPBE against r²SCAN+rVV10": {"on_each_member's_sign": {"agree": 3, "disagree": 0}, "on_each_pair's_order": {"agree": 2, "disagree": 0, "too_close_to_tell": 1}, "mean_difference": 1.37, "mean_absolute_difference_as_percent_of_the_mean_size": 42.3, "mean_absolute_difference_in_changes_between_members_as_percent_of_their_mean_size": 100.0}, "ωB97M-V on a cluster against r²SCAN+rVV10": {"on_each_member's_sign": {"agree": 2, "disagree": 0}, "on_each_pair's_order": {"agree": 0, "disagree": 0, "too_close_to_tell": 1}, "mean_difference": -0.07, "mean_absolute_difference_as_percent_of_the_mean_size": 2.2, "mean_absolute_difference_in_changes_between_members_as_percent_of_their_mean_size": null}}}]}